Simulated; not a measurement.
{"formula": "SnTa2O6", "space_group": "C2/c", "property": "a calculation that gave no result", "of": {"calculation": "a search for hops corrected by DFT", "settings": {"ion": "Sn", "by": "vacancy", "directions": 1}}, "method": {"name": "a search for hops corrected by DFT, for the crystal as relaxed in r²SCAN", "program": "UPET 0.3.1, and the DFT code"}, "notes": ["The remaining notes are on the crystal's structure and ground state.", "The gap in r²SCAN is typically 20 to 30% too narrow, by our tests."], "structure": {"cell": {"a": 17.264, "b": 4.87, "c": 5.556, "beta": 91.38}, "sites": [["Sn", "4e", 0, 0.2289, 0.25], ["Ta", "8f", 0.1699, 0.2434, 0.6635], ["O", "8f", 0.073, 0.08, 0.5945], ["O", "8f", 0.1442, 0.4594, 0.928], ["O", "8f", 0.2188, 0.062, 0.3515]], "relaxed_in": "r²SCAN", "starting_structure": "a calculated one from the Materials Project"}, "ground_state": {"method": "r²SCAN", "program": "dft", "energy_above_hull_meV_per_atom": 0, "magnetic_order": "none"}, "notes_on_the_results": {"notes": ["No barrier is given for Sn by vacancies, since DFT didn't settle the vacancy in 10 steps from the learned potential's structure. The search ran in the learned potential PET-MAD, in a supercell of 108 atoms that repeats every 11.1 Å, with the crystal's lattice held. The vacancy is made by removing Sn²⁺, against a uniform background charge. As the potential relaxes it in this supercell, without DFT, the vacancy is lowest on a single site. It is 0.19 eV higher when split, with one Sn between two empty sites that lie 3.56 Å apart (that Sn has 4 O at 1.97 to 2.19 Å and 1 Sn at 2.89 Å). In r²SCAN, the plain vacancy is the lowest, and the split vacancy is 0.32 eV higher. As DFT relaxed the split vacancy, an atom moved 1.5 Å, so its energy may be another form's. Energies are counted from the vacancy's lowest form, and the potential's values, in the same supercell, are in brackets. Those, and the lengths of the hops, come from structures that the potential relaxed and DFT didn't. The vacancy's hops calculated in r²SCAN are one from the plain vacancy to the split vacancy, of 1.99 Å, with its saddle at 1.14 eV (0.62); one from the plain vacancy to the split vacancy, of 2.47 Å, at 2.43 eV (1.06). DFT's steps broke off before they had settled the form that is 0.32 eV higher and the saddle at 1.14 eV, so each of those energies is only the last step's, and is no result. The potential's own energies, on structures that it relaxed and DFT didn't, give 1.06 eV in this supercell. DFT has no energy for the saddle that limits the path, and each figure that it has comes from a run that broke down, so it is no result. The potential's own figures are also in doubt, since the vacancy's forms shift against each other by 0.61 eV between supercells of 108 and 324 atoms. Within one search, any second potential only recalculates the energies, with no atom moved, and its figures aren't given here.", "The remaining notes are on the crystal's structure and ground state.", "The crystal's relaxation began in space group Cc with 18 atoms in the primitive cell, and ended within 0.03 Å of the higher symmetry of space group C2/c."]}, "run_times": {"this_calculation": ["The learned potential PET-MAD, relaxations and nudged elastic bands for a vacancy's hops (107 atoms, at least 18 paths, minima and saddles relaxed again with 323 atoms): 98 min on 16 vCPUs (AMD EPYC).", "The learned potential PET-MAD, finite-difference Hessian to precondition DFT's steps, 4 runs (107 atoms): 2.7 to 2.8 min each on 4 vCPUs (AMD EPYC), summing to 11 min.", "r²SCAN single point, 35 runs (107 atoms, 1 k-point, charged cell): 30 to 96 s each on 4 vCPUs, summing to 35 min.", "Together these used 29 vCPU-hours."]}}